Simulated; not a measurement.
{"formula": "C3F4", "space_group": "Pbcn", "property": "orbital make-up of the electronic states", "method": {"name": "r²SCAN+rVV10, with Löwdin's projections of the states", "program": "our DFT code", "known_error": "In our tests on 61 crystals, our DFT code and VASP agreed within 0.05 eV on a centre and 1 point on a share nine times in ten, but another choice of orbitals often changes a share by 10 to 60% of itself, and typically moves a centre by 0.1 eV, or by 0.3 for an early metal's d and 0.7 for a metal's p."}, "notes": ["Our DFT code projects the states on free atoms' orbitals, made orthogonal by Löwdin's method, and our own script averages over energy, so counts and shares are approximate.", "A shell's centre is the mean energy of the middle 80% of its filled states, over all its element's atoms, and its marks are the means around their 10% and 90% points. Its count includes its share of the bonds, so a formally empty shell has one too.", "What a shell has below the lowest energy that is counted, as in the 2s bands of N, O and F, is left out, so its count can be short.", "Energies are from the valence-band top, and states are counted down to −12 eV. A shell may have gaps between its marks, so its centre is a mean and needn't be a level. Weight in a distant band can pull a mark far out, and the centre too.", "The shares of the highest filled and the lowest empty state are means over any states that are degenerate with them. Those within 0.3 eV can differ, since a flatter band nearby can outweigh that state.", "The remaining notes are on the crystal's structure and ground state.", "A real form can lie above another if it is made at high pressure or temperature. DFT can also misrank two forms, as r²SCAN puts rutile above anatase, and hcp Co above bcc.", "In a crystal of molecules, the gap in r²SCAN+rVV10 was typically 35 to 45% narrower than by G₀W₀ in our tests."], "caution": "Some of these results are doubtful; see the notes after them.", "structure": {"cell": {"a": 7.969, "b": 4.954, "c": 8.04}, "sites": [["C", "4c", 0, 0.0842, 0.25], ["C", "8d", 0.0579, 0.346, 0.1927], ["F", "8d", 0.0953, 0.086, 0.8455], ["F", "8d", 0.1574, 0.4776, 0.0929]], "relaxed_in": "r²SCAN+rVV10", "starting_structure": "a measured one from the Crystallography Open Database"}, "values": {"filled_shells": {"C 2p": {"electrons_per_atom": 2.1, "centre_eV": -4.47, "lower_mark_eV": -8.6, "upper_mark_eV": -0.3}, "F 2p": {"electrons_per_atom": 5.3, "centre_eV": -5.07, "lower_mark_eV": -9.1, "upper_mark_eV": -1.7}}, "shares_within_0.3_eV_of_the_valence_band_top_percent": {"C 2p": 57, "F 2p": 39, "the rest": 3}, "shares_within_0.3_eV_of_the_conduction_band_bottom_percent": {"C 2p": 24, "F 2p": 11, "the rest": 64}, "shares_of_the_highest_filled_state_percent": {"C 2p": 57, "F 2p": 39, "the rest": 4}, "shares_of_the_lowest_empty_state_percent": {"C 2p": 24, "F 2p": 11, "the rest": 65}}, "ground_state": {"method": "r²SCAN+rVV10", "program": "our DFT code", "energy_above_hull_meV_per_atom": 649, "magnetic_order": "none"}, "notes_on_the_results": {"notes": ["The rest of the states lies in shells that aren't named, such as most elements' outer s, or in no orbital, as between the atoms. At the conduction-band bottom it is so large that the named shells are a poor description.", "The remaining notes are on the crystal's structure and ground state.", "Its volume ends 10% smaller than in the measured structure from which it began. The calculation leaves out thermal and zero-point expansion.", "Another structure of this formula, a measured one (COD 7150448) in space group P2_1/c, made of separate C₆F₈ molecules, lies 299 meV per atom below the crystal."]}, "run_times": {"this_property": ["Our DFT code, r²SCAN+rVV10 single point with density of states (28 atoms, 60 k-points, 539-point k-mesh for the density of states): 40 s on 16 vCPUs (Intel Xeon)."]}}